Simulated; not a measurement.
{"formula": "Li8Fe4O11", "space_group": "P1", "property": "Bader charges", "method": {"name": "r²SCAN+U (U = 2.5 eV on Fe), with Bader's analysis of the density", "program": "our DFT code", "known_error": "In our tests on over 100 crystals, our DFT code's and VASP's mean charges of an element differed by 0.01 e in the median, and by about 0.3 e at most, in perchlorates, where our DFT code's match a calculation with all the electrons."}, "notes": ["Sites are numbered by element in the order of the structure's list, and are given only where an element's atoms differ by 0.05 e or more.", "A Bader charge is not an oxidation state: in a salt it's usually smaller, and in an alloy it also counts how the atoms share the space.", "Our own script averages the atoms' charges, and gives any maximum of the density on a bond between two like atoms of a non-metal or metalloid to those atoms.", "The remaining notes are on the crystal's structure and ground state.", "In our tests on oxides, the gap in r²SCAN with a U missed measured ones by 0.5 eV on average, and was about as often too wide as too narrow.", "r²SCAN+U can choose the wrong magnetic order, or give one to a crystal that really has none."], "values": {"mean_charges_e": {"Li": 0.9, "Fe": 1.86, "O": -1.33}, "charges_of_unlike_sites_e": {"Fe1": 1.92, "Fe2": 1.79, "Fe3": 1.83, "Fe4": 1.89, "O1": -1.41, "O2": -1.34, "O3": -1.38, "O4": -1.35, "O5": -1.3, "O6": -1.27, "O7": -1.32, "O8": -1.31, "O9": -1.29, "O10": -1.29, "O11": -1.34}, "mean_basin_volumes_Å3": {"Li": 3.0, "Fe": 8.1, "O": 14.1}}, "structure": {"cell": {"a": 5.025, "b": 5.068, "c": 8.807, "alpha": 74, "beta": 83.59, "gamma": 79.1}, "sites": [["Li", "1a", 0, 0, 0], ["Li", "1a", -0.0016, 0.546, 0.3997], ["Li", "1a", 0.0202, 0.2705, 0.7124], ["Li", "1a", 0.2592, 0.0151, 0.4783], ["Li", "1a", 0.4795, 0.4395, 0.5397], ["Li", "1a", 0.5016, 0.1058, 0.8756], ["Li", "1a", 0.5608, 0.7611, 0.2045], ["Li", "1a", 0.7622, 0.5365, 0.9595], ["Fe", "1a", 0.2564, 0.6896, 0.7878], ["Fe", "1a", 0.2669, 0.4096, 0.116], ["Fe", "1a", 0.7248, 0.1902, 0.2998], ["Fe", "1a", 0.7605, 0.8436, 0.6254], ["O", "1a", 0.1206, 0.6369, 0.5892], ["O", "1a", 0.1527, 0.3517, 0.9189], ["O", "1a", 0.3634, 0.753, 0.0107], ["O", "1a", 0.3688, 0.393, 0.331], ["O", "1a", 0.3806, 0.0222, 0.6798], ["O", "1a", 0.603, 0.5033, 0.7495], ["O", "1a", 0.6319, 0.1467, 0.1091], ["O", "1a", 0.6515, 0.8381, 0.4064], ["O", "1a", 0.8578, 0.2028, 0.4844], ["O", "1a", 0.8892, 0.4893, 0.1878], ["O", "1a", 0.9062, 0.8935, 0.8208]], "relaxed_in": "r²SCAN+U (U = 2.5 eV on Fe)", "starting_structure": "a calculated one from the Open Quantum Materials Database"}, "ground_state": {"method": "r²SCAN+U", "program": "our DFT code", "energy_above_hull_meV_per_atom": 31, "magnetic_order": "antiferromagnetic"}, "run_times": {"this_property": ["Our DFT code, r²SCAN+U single point with Bader charges (46 atoms, 112 k-points, spin-polarised): 7.8 min on 16 vCPUs (Intel Xeon)."]}}